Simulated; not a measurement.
{"formula": "NaCo2As3O10", "space_group": "P-1", "property": "effective masses", "method": {"name": "r²SCAN+U without spin–orbit coupling or phonons, as the bare bands' conductivity masses, averaged over each edge's carriers at 300 K", "program": "The DFT code and BoltzTraP2 26.3.1"}, "notes": ["A carrier's mass is the harmonic mean over directions.", "The distance to the next band is the least at one k-point, among the states within 0.1 eV of the edge.", "The moments are held in their order, which a real crystal may have lost at 300 K. Another order, even of nearly the same energy, can halve or double a heavy mass.", "Values are capped at 50 mₑ. A heavier mass is only rough, and the interpolation's noise can make it far too light.", "These masses can depend strongly on the U, and with the same U two codes differed by a quarter in one of our tests. Real carriers in such a crystal may hop as small polarons, which are left out.", "The remaining notes are on the crystal's structure and ground state.", "In our tests on oxides, the gap in r²SCAN with a U missed measured ones by 0.5 eV on average, and was about as often too wide as too narrow.", "r²SCAN+U can choose the wrong magnetic order, or give one to a crystal that really has none."], "caution": "Some of these results are doubtful; see the notes after them.", "values": {"electron_mass_mₑ": 0.44, "electron_masses_by_direction_mₑ": {"at 13° from the normal to the bc plane": 0.42, "across that direction": 0.45}, "electron_density_of_states_mass_mₑ": 0.43, "effective_density_of_conduction_states_at_300_K_per_cm3": 7.1e+18, "distance_to_the_next_conduction_band_of_its_spin_eV": 0.8, "hole_mass_mₑ": 38, "hole_masses_by_direction_mₑ": {"along b": 14, "at 17° from c": "over 50", "normal to the bc plane": "over 50"}, "hole_density_of_states_mass_mₑ": 11, "effective_density_of_valence_states_at_300_K_per_cm3": 9.3e+20, "distance_to_the_next_valence_band_of_its_spin_eV": 0.05}, "structure": {"cell": {"a": 6.79, "b": 7.84, "c": 8.736, "alpha": 108.25, "beta": 108.26, "gamma": 100.17}, "sites": [["Na", "2i", 0.2452, 0.2019, 0.0514], ["Co", "2i", 0.0482, 0.851, 0.362], ["Co", "2i", 0.395, 0.67, 0.5616], ["As", "2i", 0.0415, 0.2435, 0.3294], ["As", "2i", 0.2653, 0.5729, 0.8792], ["As", "2i", 0.488, 0.1243, 0.7099], ["O", "2i", 0.0111, 0.0171, 0.2224], ["O", "2i", 0.0702, 0.698, 0.5224], ["O", "2i", 0.1024, 0.7189, 0.8599], ["O", "2i", 0.1251, 0.3768, 0.8761], ["O", "2i", 0.2297, 0.1006, 0.5863], ["O", "2i", 0.294, 0.384, 0.3922], ["O", "2i", 0.341, 0.7871, 0.3691], ["O", "2i", 0.4069, 0.5699, 0.7565], ["O", "2i", 0.4713, 0.7037, 0.0874], ["O", "2i", 0.4734, 0.0623, 0.2471]], "relaxed_in": "r²SCAN+U (U = 2.3 eV on Co)", "starting_structure": "a measured one from the Crystallography Open Database"}, "ground_state": {"method": "r²SCAN+U", "program": "dft", "energy_above_hull_meV_per_atom": 3, "magnetic_order": "antiferromagnetic"}, "notes_on_the_results": {"notes": ["Holes: 14.0 mₑ along b, 150 at 17° from c and 1600 normal to the bc plane, with a harmonic mean of 38.0. Their density-of-states mass, with all bands and valleys, is 11.1 mₑ. At the edge's own wavevector, the next band of its spin lies 0.13 eV lower. Among the states within 0.1 eV of the edge, that vertical distance falls to about 0.05 eV.", "The magnetic cell is twice as large as the crystal's primitive cell. That folds the bands, so the next band can be the same one, brought from another wavevector."], "on_the_method": {"known_error": "We have no test on magnets or on bands as narrow as its holes', whose masses depend strongly on the functional and the U, and whose real carriers often hop as small polarons."}}, "run_times": {"this_property": ["r²SCAN+U single point with band energies, 8 runs (64 atoms, 60 k-points, spin-polarised): from 1.9 min (bands at 42 k-points) to 6.2 min (bands at 160 k-points) on 16 vCPUs (AMD EPYC), summing to 35 min.", "BoltzTraP2, band interpolation and Boltzmann transport (64 atoms, 22 bands, 379 irreducible k-points): 5 s on 4 vCPUs (AMD EPYC).", "Together these used 9.4 vCPU-hours."]}}